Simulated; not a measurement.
{"formula": "K2CuNbSe4", "space_group": "Fddd", "property": "Seebeck coefficient against doping and temperature", "of": {"carriers": "holes"}, "method": {"name": "Boltzmann equation at a constant relaxation time, on HSE06's bands with spin–orbit coupling, as our own script fitted them to its levels and r²SCAN's", "program": "The DFT code and BoltzTraP2 26.3.1", "known_error": "In our only tests with gaps over 1 eV in r²SCAN, on three oxides and TiCoSb, whose gaps reach 2.2 eV, it fell short of all 14 measured coefficients, typically by a third. Our checks add no k-points between the lines that a note describes, so a value can occasionally be off by several times what they show, above all where many bands cross near an edge, as in a supercell."}, "notes": ["Each mass is that of one parabolic band with as many holes and the same conductivity or Seebeck coefficient.", "While one sign of carrier conducts, the coefficient depends on how the relaxation time changes with energy, and not on its length. The second set of values has scattering in proportion to the density of states, which in doped crystals missed measurements by more, nearly always falling short, and sometimes had the wrong sign.", "Doping only moves the Fermi level in the static crystal's bands, which is crude at 10²¹ per cm³. Phonon drag and polarons are left out, and whether the crystal can be so doped or so heated isn't calculated.", "The remaining notes are on the crystal's structure and ground state.", "r²SCAN+rVV10 puts Cu's and Ag's filled d levels too high, so such a compound's gap is typically 0.6 to 1.1 eV too narrow, and can close."], "caution": "Some of these results are doubtful; see the notes after them.", "values": {"net_doping_per_cm3": [1e+18, 1e+19, 1e+20, 1e+21], "seebeck_coefficient_microvolt_per_K": {"300 K": [635, 437, 242, 86], "600 K": [725, 527, 330, 153], "900 K": [778, 579, 382, 193]}, "seebeck_coefficient_with_scattering_by_density_of_states_microvolt_per_K": {"300 K": [606, 408, 214, 42], "600 K": [678, 479, 282, 100], "900 K": [727, 528, 331, 145]}, "seebeck_coefficient_by_axis_microvolt_per_K": {"a": {"300 K": [642, 444, 249, 93], "600 K": [733, 535, 338, 157], "900 K": [781, 583, 385, 194]}, "b": {"300 K": [621, 423, 225, 58], "600 K": [700, 501, 305, 134], "900 K": [762, 564, 368, 188]}, "c": {"300 K": [576, 378, null, null], "600 K": [null, null, null, null], "900 K": [null, null, null, null]}}, "conductivity_over_relaxation_time_1e18_per_ohm_m_s": {"300 K": [0.016, 0.16, 1.6, 14], "600 K": [0.014, 0.14, 1.4, 13], "900 K": [0.013, 0.13, 1.3, 12]}, "conductivity_over_relaxation_time_by_axis_1e18_per_ohm_m_s": {"a": {"300 K": [0.034, 0.34, 3.4, 32], "600 K": [0.032, 0.32, 3.2, 31], "900 K": [0.03, 0.3, 3.0, 28]}, "b": {"300 K": [0.013, 0.13, 1.3, 8.2], "600 K": [0.0099, 0.098, 0.96, 7.6], "900 K": [0.008, 0.08, 0.79, 7.0]}, "c": {"300 K": [0.00078, 0.0077, null, null], "600 K": [null, null, null, null], "900 K": [null, null, null, null]}}, "fermi_level_below_the_valence_band_top_eV": {"300 K": [-0.13, -0.07, -0.01, 0.1], "600 K": [-0.32, -0.2, -0.07, 0.08], "900 K": [-0.52, -0.34, -0.16, 0.04]}, "conductivity_mass_in_electron_masses": {"300 K": [1.7, 1.8, 1.8, 2.1], "600 K": [2.0, 2.0, 2.0, 2.2], "900 K": [2.2, 2.2, 2.2, 2.4]}, "seebeck_mass_in_electron_masses": {"300 K": [3.0, 3.0, 2.9, 3.0], "600 K": [3.0, 3.0, 3.0, 3.1], "900 K": [3.0, 3.0, 3.0, 3.0]}, "highest_power_factor_over_relaxation_time_1e10_W_per_m_K2_s": {"300 K": 11, "600 K": 30, "900 K": 45}, "doping_at_that_power_factor_per_cm3": {"300 K": 3e+20, "600 K": 1e+21, "900 K": 1e+21}, "seebeck_coefficient_at_that_power_factor_microvolt_per_K": {"300 K": 162, "600 K": 153, "900 K": 193}, "gap_of_these_bands_eV": 2.45}, "structure": {"origin_choice": 2, "cell": {"a": 5.709, "b": 13.387, "c": 23.793}, "sites": [["K", "16g", 0.125, 0.125, 0.4451], ["Cu", "8a", 0.125, 0.125, 0.125], ["Nb", "8b", 0.125, 0.125, 0.625], ["Se", "32h", 0.1213, 0.2707, 0.9327]], "relaxed_in": "r²SCAN+rVV10", "starting_structure": "a calculated one from the Materials Project"}, "ground_state": {"method": "r²SCAN+rVV10", "program": "dft", "energy_above_hull_meV_per_atom": 0, "magnetic_order": "none"}, "notes_on_the_results": {"notes": ["The bands are r²SCAN's, corrected by a fit to HSE06's own levels at 36 k-points. Near the edges the fit misses a point that is left out of it by about 8 meV, on average.", "The bands have a gap of 2.45 eV, against a gap of 1.84 eV in r²SCAN with spin–orbit coupling.", "Within 0.3 eV of their top, the valence bands have maxima at a point near k = (0.51, 0.01, 0.99) (2 valleys), at a point near k = (0.51, 0.01, 0.99) (2 valleys, 0.11 eV lower), at Γ (one valley, 0.20 eV lower) and at the zone-boundary point k = (0, 0, 1) (one valley, 0.23 eV lower). Here k is in the reciprocal axes of the conventional cell. Valleys with a barrier of under 15 meV between them count as one. Where two bands cross, the interpolation can make the crossing look like a valley.", "The sums count the calculated bands' states within 1.2 eV of the band edges, with BoltzTraP2's limit on the Fermi function's argument (fd._FD_XMAX) set to 60. For the second set, our script finds the mean squared velocity at each energy in bins of 0.005 meV, on up to eight randomly shifted k-meshes.", "BoltzTraP2 interpolated the bands from 455 k-points that symmetry leaves distinct, and misses further points near the edges by about 1 meV. The crystal's lattice planes lie up to 11.9 Å apart, so each k-point near a band edge was put on a line of 16 across the zone, at right angles to those planes. As a check, the sums were repeated with lines of half as many, and with a Fourier series that is smoother from one line to the next, each time with other random shifts. That changes the given tables of Seebeck coefficients and conductivities by 2% or less, with a coefficient's size taken as at least 86 μV/K and at most 500. The values along an axis are null wherever it conducts under 2% as well as the best, since the fit's errors of a few meV can exceed the bands' own dispersion along it.", "The values without an axis are for grains of all orientations side by side. It can conduct under 5% as well along c as it does at best, so the coefficient there is of little use.", "The highest power factor is sought among the dopings of 10¹⁷ to 10²¹ per cm³ that give the coefficient the carriers' own sign, and leave the Fermi level within 0.5 eV of the gap. At 600 and 900 K it is still rising at one of those limits."]}, "run_times": {"this_property": ["r²SCAN single point, 2 runs (16 atoms): 14 s (20 k-points) and 34 s (120 k-points) on 4 vCPUs (AMD EPYC).", "r²SCAN single point with band energies (16 atoms, 20 k-points, bands at 64 k-points): 18 s on 16 vCPUs (AMD EPYC).", "r²SCAN single point with band energies (16 atoms, 20 k-points, bands at 19 k-points): 21 s on 4 vCPUs (AMD EPYC).", "r²SCAN+SOC single point with band energies, 5 runs (16 atoms, 20 k-points): from 25 s (bands at 6 k-points) to 99 s (bands at 56 k-points) on 16 vCPUs (Intel Xeon), summing to 4.3 min.", "Gaussian-process model of a hybrid's correction to the bands, 3 runs: 1 to 2 s each on 4 vCPUs (AMD EPYC), summing to 5 s.", "HSE06+SOC single point with band energies, 5 runs (16 atoms, 12 k-points, bands at 6 k-points, light settings): 2.3 to 3.7 min each on 32 vCPUs (Intel Xeon), summing to 15 min.", "r²SCAN+SOC single point with band energies, 6 runs (16 atoms, 20 k-points): from 53 s to 90 s (both of those: bands at 59 k-points) on 16 vCPUs (Intel Xeon), summing to 7.1 min.", "BoltzTraP2, band interpolation and Boltzmann transport, 3 runs (16 atoms, 15 bands): from 13 s (253 irreducible k-points) to 18 s (455 irreducible k-points) on 4 vCPUs (AMD EPYC), summing to 46 s.", "BoltzTraP2, band interpolation and search for valleys (16 atoms, 15 bands, 106 irreducible k-points): 4 s on 4 vCPUs (AMD EPYC).", "Together these used 11 vCPU-hours."]}}